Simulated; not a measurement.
{"formula": "EuSi2", "space_group": "I4_1/amd", "property": "surface energy and work function", "of": {"face": "(1 1 2)", "termination": "Si, with Eu at 0.47 Å beneath it as cut"}, "method": {"name": "r²SCAN on a slab", "program": "dft", "known_error": "In our r²SCAN tests on four faces of Fe and Ni, work functions were 0.25 to 1.0 eV too low, and Fe's mean surface energy matched measurement; other magnets' are untested."}, "notes": ["The slab was started in the crystal's magnetic order, and no other was tried at the face.", "The surface stress is rough: in our test on one face of a metal, it went from 0.8 to 1.9 N/m with the mesh and the thickness.", "The moments are sizes, for each element's outermost atoms, however deep those lie. Each is within a sphere whose radius is about 0.4 of its atom's shortest bond, so a change in that bond at the face changes the value by that alone.", "The cut breaks 26.6 Eu–Si (3.10 to 3.24 Å) and 4.4 Si–Si (2.40 Å) bonds per nm², for the two new faces together.", "The slab is bare and stoichiometric. A learned potential (PET-OMat) chose its cut and starting positions, from which r²SCAN relaxed it. A reconstruction may have been missed, and no other thickness was tried.", "The remaining notes are on the crystal's structure and ground state.", "r²SCAN puts Eu's filled 4f levels too high, which narrows the gap of a compound of divalent Eu or closes it, and its volume can be 5% too small. It also binds trivalent Eu too weakly, by about 0.6 eV for each Eu atom beyond its usual error, in our test against measurement.", "r²SCAN can choose the wrong magnetic order in a metal."], "caution": "The crystal's structure or ground state is in some doubt; see the notes after the results.", "structure": {"origin_choice": 2, "cell": {"a": 4.274, "c": 13.635}, "sites": [["Eu", "4a", 0, 0.75, 0.125], ["Si", "8e", 0, 0.25, 0.2906]], "relaxed_in": "r²SCAN", "starting_structure": "a measured one from the Crystallography Open Database", "slab": {"atoms": 48, "thickness_A": 11.0, "surface_cell": {"a": 9.61, "b": 9.6, "gamma": 78.0}}}, "values": {"surface_energy_J_per_m2": 0.79, "work_function_eV": 3.84, "tensile_surface_stress_averaged_over_directions_N_per_m": 1.1, "outer_atoms_move_out_from_slab_middle_A": {"Si": -0.02}, "moment_within_spheres_of_topmost_atoms_μB": {"Eu": 6.77}, "their_moment_within_spheres_in_the_crystal_μB": {"Eu": 6.73}}, "ground_state": {"method": "r²SCAN", "program": "dft", "energy_above_hull_meV_per_atom": 0, "magnetic_order": "antiferromagnetic"}, "notes_on_the_results": {"notes": ["The remaining notes are on the crystal's structure and ground state.", "Learned potentials relaxed some other structures of this formula and put them higher, and DFT didn't calculate them, so one may still be lower."]}, "run_times": {"this_property": ["The learned potential PET-OMat, first guess at the structure, which DFT may not use (12 atoms): 7 s on 4 vCPUs (AMD EPYC).", "The learned potential PET-OMat, screening and relaxations of candidate slabs, 3 runs (at most 96 atoms): from 28 s (1 face) to 3.8 min (12 faces) on 16 vCPUs (AMD EPYC), summing to 5.1 min.", "r²SCAN relaxation in a fixed cell, 4 runs (spin-polarised, cell with vacuum): from 62 s (24 atoms, 45 k-points, 5 steps) to 1.7 min (48 atoms, 25 k-points, 4 steps) on 16 vCPUs (AMD EPYC), summing to 5.2 min.", "r²SCAN single point, 8 runs (spin-polarised): from 52 s (12 atoms, 910 k-points) to 2.1 min (24 atoms, 490 k-points) on 16 vCPUs (AMD EPYC), summing to 11 min.", "Together these used 5.7 vCPU-hours.", "These runs were for 4 cuts of its faces together."]}}